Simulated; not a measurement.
{"formula": "AgMgInF6", "space_group": "P4_2nm", "property": "spin–orbit splittings at the band edges", "method": {"name": "r²SCAN with spin–orbit coupling", "program": "dft", "known_error": "In our tests on 11 semiconductors with no atom heavier than tellurium, r²SCAN's split-off energies were typically 5% under the measured ones (in Carrier and Wei, arXiv:cond-mat/0403409), while its gaps are usually too narrow, and its spin splittings have had only one test against measurement (Sakano et al., arXiv:1205.3005)."}, "notes": ["The bands, and so the gap, were made self-consistent with spin–orbit coupling, with no atom moved.", "The remaining notes are on the crystal's structure and ground state.", "r²SCAN puts Cu's and Ag's filled d levels too high, so such a compound's gap is typically 1 to 2 eV too narrow, and can close."], "caution": "Some of these results are doubtful; see the notes after them.", "values": {"r²SCAN_gap_without_the_coupling_eV": 2.11, "r²SCAN_gap_with_the_coupling_eV": 2.05, "valence_top_at": "R", "conduction_bottom_at": "Γ", "valence_spin_splitting_meV": 0, "valence_spin_splitting_coefficient_α_eV_Å": 0.06, "conduction_spin_splitting_meV": 0, "conduction_spin_splitting_coefficient_α_eV_Å": "under 0.05"}, "structure": {"cell": {"a": 5.036, "c": 9.84}, "sites": [["Ag", "2a", 0, 0, 0], ["Mg", "2a", 0, 0, 0.3309], ["In", "2a", 0, 0, 0.6697], ["F", "4c", 0.1721, 0.1721, 0.4954], ["F", "4c", 0.2102, 0.2102, 0.1954], ["F", "4c", 0.2222, 0.2222, 0.8083]], "relaxed_in": "r²SCAN", "starting_structure": "a calculated one from the Alexandria database"}, "ground_state": {"method": "r²SCAN", "program": "dft", "energy_above_hull_meV_per_atom": 39, "magnetic_order": "none"}, "notes_on_the_results": {"notes": ["r²SCAN's gap with the coupling, 2.05 eV, is well under HSE06's with spin–orbit coupling, 3.55, which can make the spin splittings many times too large.", "Without the coupling, neither edge is a threefold level that lies clear of the other bands, so no split-off energy is given.", "Spins at the valence edge: the band's two branches lie within 1 meV of each other. Near R they part by 2αk, with a linear coefficient α of 0.06 eV Å along [0 1 0] and next to nothing across it. The spins keep mostly to one axis, along [1 0 0]. Their component along it makes up 100% of their squared length, with each direction of k weighted by its splitting squared. The points that are equivalent to it, or nearly, have other axes, and over them all the share is 50%. Rashba's pattern makes up 50% of the spins' squared length, with the same weights.", "Spins at the conduction edge: the band's two branches lie within 1 meV of each other. Near Γ they have no splitting that is linear in k, or one with a coefficient under 0.05 eV Å."]}, "run_times": {"this_property": ["r²SCAN+SOC single point with band energies (18 atoms, 75 k-points, with a search for the band edges over many further k-points): 49 s on 16 vCPUs (AMD EPYC)."]}}